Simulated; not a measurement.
{"formula": "Al4C2SeS", "space_group": "I-4", "property": "point defect", "of": {"defect": "Se vacancy"}, "method": {"name": "HSE06 supercell at one k-point, with the atoms held where r²SCAN left them after a search in PBEsol, and corrected for its size", "program": "VASP 6.6.1, with our DFT code for the band gap and the permittivities, and pydefect 0.10.1 for the correction", "known_error": "Seven anion vacancies' levels were 0.5 eV from measured ones on average."}, "notes": ["Charges from +2 to 0 were calculated, in a supercell of 64 atoms whose images lie 10.2 Å apart. There, at one mean-value k-point, away from Γ, VASP relaxed seven defect structures with PBEsol, and then, with r²SCAN, the best at each charge that the defect held. A relaxation stops, often at its first step in the second functional, once it is predicted to gain under 4 meV more in the first or 8 meV in the second, and that gain is counted. One that runs out of steps may have up to 50 meV left. The size correction (after Kumagai and Oba) uses a static permittivity of 9.1 to 10.9 by axis.", "The remaining notes are on the crystal's structure and ground state.", "The gap in r²SCAN is typically 20 to 30% too narrow, by our tests."], "caution": "Some of these results are doubtful; see the notes after them.", "structure": {"cell": {"a": 5.099, "c": 9.741}, "sites": [["Al", "8g", 0.1685, 0.2448, 0.1273], ["C", "2a", 0, 0, 0], ["C", "2c", 0, 0.5, 0.25], ["Se", "2b", 0, 0, 0.5], ["S", "2d", 0, 0.5, 0.75]], "relaxed_in": "r²SCAN", "starting_structure": "a calculated one from the Open Quantum Materials Database"}, "values": {"host_band_gap_eV": 2.29, "stable_charges": [2, 1, 0], "further_charges_may_be_stable": true, "transition_levels": [{"charges": "+2/+1", "above_valence_band_eV": 1.32, "below_conduction_band_eV": 0.96}, {"charges": "+1/0", "above_valence_band_eV": 1.52, "below_conduction_band_eV": 0.77}]}, "ground_state": {"method": "r²SCAN", "program": "our DFT code", "energy_above_hull_meV_per_atom": 8, "magnetic_order": "none"}, "notes_on_the_results": {"notes": ["VASP then ran HSE06 on three of the defect's structures and on the perfect cell, with the atoms held. Those are the states that were stable in r²SCAN or might become so, and the hybrid hasn't tested any other charge. The valence-band top is the perfect cell's highest level, moved by r²SCAN's step from its k-point to the true top, and the gap of 2.3 eV is HSE06's by our DFT code.", "As the Fermi level rises through the gap, the defect's charge goes from +2 to +1, then 0. (+2/+1) lies 1.32 eV above the valence-band top and 0.96 eV below the conduction-band bottom. (+1/0) lies 1.52 eV above the valence-band top and 0.77 eV below the conduction-band bottom. No negative state was found to be stable in the gap.", "Counting from the valence-band top, the study from r²SCAN's energies, in the same gap, has (+2/+1) at 1.31 eV; (+1/0) at 1.59 eV.", "At a charge of +2, its 4 nearest Al (at first 2.47 Å away) move about 0.25 Å outwards. At a charge of +1, with one unpaired electron and 54% of the atoms' spin on four Al and three C, its 4 nearest Al (at first 2.47 Å away) move about 0.05 Å outwards. At a charge of 0, its 4 nearest Al (at first 2.47 Å away) move about 0.15 Å inwards.", "No run was made at a negative charge, since the search stops where PBEsol shows no level of the defect's own for more electrons, so such a state isn't ruled out.", "The charge +1 is stable by only 0.10 eV, which is within this method's error, so it may not be stable at all."]}, "run_times": {"this_property": ["Our DFT code, r²SCAN single point (8 atoms, 75 k-points): 5 s on 4 vCPUs (AMD EPYC).", "Our DFT code, HSE06 single point with band energies (8 atoms, 75 k-points, bands at 2 k-points): 40 s on 16 vCPUs (AMD EPYC).", "Our DFT code, r²SCAN single point with band energies (8 atoms, 128 k-points, bands at 4 k-points): 7 s on 4 vCPUs (AMD EPYC).", "Our DFT code, r²SCAN DFPT Γ-point phonons, permittivity and Born charges with their ground state (8 atoms, 128 k-points, further k-points of its own for the field's response): 23 s on 16 vCPUs (AMD EPYC).", "pydefect, finite-size charge corrections, 8 runs: 2 to 3 s each on 4 vCPUs, summing to 18 s.", "Its runs, timed or not, include those on the perfect crystal, and the semilocal search for the defect's structures."]}}